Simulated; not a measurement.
{"formula": "Cu2O3", "space_group": "Cmmm", "property": "surface energy and work function", "of": {"face": "(1 1 0)", "terminations": ["O, with O at 0.34 Å and 2 Cu at 1.09 Å beneath it as cut", "O, with 2 Cu at 0.28 Å beneath it as cut"]}, "method": {"name": "r²SCAN on a slab", "program": "dft", "known_error": "In our r²SCAN tests on four faces of Fe and Ni, work functions were 0.25 to 1.0 eV too low, and Fe's mean surface energy matched measurement; other magnets' are untested."}, "notes": ["The slab was started in the crystal's magnetic order, and no other was tried at the face.", "The surface stress is rough: in our test on one face of a metal, it went from 0.8 to 1.9 N/m with the mesh and the thickness.", "The moments are sizes, for each element's outermost atoms, however deep those lie. Each is within a sphere whose radius is about 0.4 of its atom's shortest bond, so a change in that bond at the face changes the value by that alone.", "The slab's two sides differ, so its energy and stress are their means, and any pair of numbers is in the order of the terminations.", "The slab is bare and stoichiometric. A learned potential (PET-OMat) chose its cut and starting positions, from which r²SCAN relaxed it, with its middle held. A reconstruction may have been missed, and no other thickness was tried.", "The remaining notes are on the crystal's structure and ground state.", "Without a U, r²SCAN can turn an insulating oxide or halide with moments into a metal.", "r²SCAN can give a metal moments that are too large, or that the real one lacks, and can choose the wrong order."], "caution": "Some of these results are doubtful; see the notes after them.", "values": {"mean_surface_energy_J_per_m2": 0.84, "work_function_eV": [7.34, 5.93], "mean_tensile_surface_stress_averaged_over_directions_N_per_m": 3.5, "outer_atoms_move_out_from_slab_middle_A": [{"O": 0.1}, {"O": 0.25}], "moment_within_spheres_of_topmost_atoms_μB": [{"Cu": {"least": 0.04, "greatest": 0.85}}, {"Cu": 0.3}], "their_moment_within_spheres_in_the_crystal_μB": [{"Cu": {"least": 0.06, "greatest": 0.71}}, {"Cu": {"least": 0.03, "greatest": 0.71}}]}, "structure": {"cell": {"a": 7.301, "b": 9.438, "c": 2.867}, "sites": [["Cu", "2a", 0, 0, 0], ["Cu", "2b", 0.5, 0, 0], ["Cu", "4f", 0.25, 0.25, 0.5], ["O", "4j", 0, 0.1301, 0.5], ["O", "8p", 0.1804, 0.3686, 0]], "relaxed_in": "r²SCAN", "starting_structure": "a calculated one from the Alexandria database", "slab": {"atoms": 20, "thickness_A": 11.6, "surface_cell": {"a": 2.87, "b": 5.97, "gamma": 90.0}}}, "ground_state": {"method": "r²SCAN", "program": "dft", "energy_above_hull_meV_per_atom": 79, "magnetic_order": "ferromagnetic", "kind_of_order_is_decided_in_this_method": false}, "notes_on_the_results": {"notes": ["Those differ slightly, which adds to the error of any difference between the runs, and can by itself fail a check.", "The cut breaks 11.7 Cu–O (1.81 to 2.15 Å) bonds per nm², besides 5.8 Cu–O (2.64 Å) contacts, for the two new faces together.", "The remaining notes are on the crystal's structure and ground state.", "Another structure of this formula, one from the Materials Project in space group Fdd2, lies 6 meV per atom below the crystal.", "The magnetic order is undecided, since the lowest states are too close to rank with confidence."]}, "run_times": {"this_property": ["The learned potential PET-OMat, first guess at the structure, which DFT may not use (10 atoms): 11 s on 4 vCPUs (AMD EPYC).", "The learned potential PET-OMat, screening and relaxations of candidate slabs, 3 runs (at most 96 atoms): from 76 s (1 face) to 5.5 min (13 faces) on 16 vCPUs (AMD EPYC), summing to 9.7 min.", "r²SCAN relaxation in a fixed cell, with its SCF unconverged (40 atoms, 52 k-points, spin-polarised, cell with vacuum): 36 min on 16 vCPUs (Intel Xeon).", "r²SCAN relaxation in a fixed cell (40 atoms, 52 k-points, spin-polarised, cell with vacuum, 7 steps): 46 min on 32 vCPUs (AMD EPYC).", "r²SCAN single point, 6 runs (spin-polarised): from 21 s (10 atoms, 2,185 k-points) to 4.4 min (40 atoms, 95 k-points, cell with vacuum) on 16 vCPUs, summing to 13 min.", "r²SCAN relaxation in a fixed cell, 2 runs (spin-polarised, cell with vacuum): 2.9 min (60 atoms, 39 k-points, 7 steps) and 3.0 min (20 atoms, 91 k-points, 10 steps) on 16 vCPUs.", "Together these used 42 vCPU-hours.", "These runs were for 3 cuts of its faces together."]}}